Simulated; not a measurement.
{"formula": "Na2Mn2(C2O4)3·2H2O", "space_group": "P2_1/c", "property": "orbital make-up of the electronic states", "method": {"name": "r²SCAN+U+rVV10 (U = 1.7 eV on Mn), with Löwdin's projections of the states", "program": "our DFT code", "known_error": "In our tests on eleven compounds of Cr to Ni, VASP's U, which acts on other orbitals than our DFT code's, gave the d states 1 to 9 points more of the valence edge, in one made the lowest empty state another band's, and moved the d states' centre up by up to 0.4 eV and the anion's p down by up to 0.6 in the five where those were compared, while another choice of orbitals often changes a share by 10 to 60% of itself."}, "notes": ["Our DFT code projects the states on free atoms' orbitals, made orthogonal by Löwdin's method, and our own script averages over energy, so counts and shares are approximate.", "A shell's centre is the mean energy of the middle 80% of its filled states, over all its element's atoms, and its marks are the means around their 10% and 90% points. Its count includes its share of the bonds, so a formally empty shell has one too.", "Energies are from the valence-band top, and states are counted down to −12 eV. A shell may have gaps between its marks, so its centre is a mean and needn't be a level. Weight in a distant band can pull a mark far out, and the centre too.", "The U lowers the filled states of the shell that it acts on and raises the empty ones, so these figures depend on its size.", "The shares of the highest filled and the lowest empty state are means over any states that are degenerate with them. Those within 0.3 eV can differ, since a flatter band nearby can outweigh that state.", "The rest of the states lies in shells that aren't named, such as most elements' outer s, or in no orbital, as between the atoms. Most metals' empty p shells aren't projected on, so their neighbours' counts and shares take in part of that weight.", "The remaining notes are on the crystal's structure and ground state.", "In our tests on oxides of divalent Mn or Ni, the gap in r²SCAN with a U was mostly too narrow, by up to 1.8 eV.", "r²SCAN+U+rVV10 can choose the wrong magnetic order, or give one to a crystal that really has none."], "caution": "Some of these results are doubtful; see the notes after them.", "structure": {"cell": {"a": 5.931, "b": 15.628, "c": 7.014, "beta": 99.76}, "sites": [["Na", "4e", 0.0337, 0.1809, 0.1995], ["Mn", "4e", 0.2317, 0.102, 0.7981], ["H", "4e", 0.3306, 0.0222, 0.1505], ["H", "4e", 0.4602, 0.1133, 0.1616], ["C", "4e", 0.006, 0.5378, 0.0718], ["C", "4e", 0.29, 0.6577, 0.7009], ["C", "4e", 0.4413, 0.7389, 0.7432], ["O", "4e", 0.0782, 0.6694, 0.6552], ["O", "4e", 0.0912, 0.1059, 0.491], ["O", "4e", 0.1104, 0.526, 0.241], ["O", "4e", 0.3186, 0.0818, 0.1066], ["O", "4e", 0.3505, 0.2301, 0.7699], ["O", "4e", 0.3489, 0.6941, 0.2874], ["O", "4e", 0.3939, 0.5872, 0.7158]], "relaxed_in": "r²SCAN+U+rVV10 (U = 1.7 eV on Mn)", "starting_structure": "a measured one from the Crystallography Open Database"}, "values": {"filled_shells": {"Mn 3d": {"electrons_per_atom": 5.2, "centre_eV": -2.11, "lower_mark_eV": -4.8, "upper_mark_eV": -0.2}, "H 1s": {"electrons_per_atom": 0.4, "centre_eV": -8.5, "lower_mark_eV": -9.3, "upper_mark_eV": -5.2}, "C 2p": {"electrons_per_atom": 1.9, "centre_eV": -7.47, "lower_mark_eV": -11.8, "upper_mark_eV": -3.8}, "O 2p": {"electrons_per_atom": 4.8, "centre_eV": -4.6, "lower_mark_eV": -8.4, "upper_mark_eV": -1.8}}, "shares_within_0.3_eV_of_the_valence_band_top_percent": {"Mn 3d": 53, "O 2p": 42, "C 2p": 1, "the rest": 4}, "shares_within_0.3_eV_of_the_conduction_band_bottom_percent": {"O 2p": 46, "C 2p": 46, "Mn 3d": 2, "the rest": 5}, "shares_of_the_highest_filled_state_percent": {"Mn 3d": 54, "O 2p": 42, "C 2p": 1, "the rest": 3}, "shares_of_the_lowest_empty_state_percent": {"C 2p": 48, "O 2p": 45, "Mn 3d": 2, "the rest": 5}}, "ground_state": {"method": "r²SCAN+U+rVV10", "program": "our DFT code", "energy_above_hull_meV_per_atom": 83, "magnetic_order": "antiferromagnetic"}, "notes_on_the_results": {"notes": ["What a shell has below the lowest energy that is counted, as in the 2s bands of N, O and F, is left out, so its count can be short. That limit may run through a band here, so the marks and centres of C 2p may depend on it."]}, "run_times": {"this_property": ["Our DFT code, r²SCAN+U+rVV10 single point with density of states (112 atoms, 36 k-points, 160-point k-mesh for the density of states, spin-polarised): 9.4 min on 16 vCPUs (AMD EPYC)."]}}